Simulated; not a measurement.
{"formula": "La3MoO7", "space_group": "Pmn2_1", "property": "core-level binding energy in X-ray photoemission", "of": {"line": "O 1s"}, "method": {"name": "r²SCAN+U (U = 2.7 eV on Mo) without the valence electrons' spin–orbit coupling, with a core electron taken out of one atom in a supercell of 88 atoms, and the valence electrons relaxed (ΔSCF)", "program": "dft", "known_error": "We have set no line with a U against a measurement. Without one, r²SCAN's own energies in crystals with a gap were usually too high, by up to 1.3 eV for a 1s line and 3.8 for others."}, "notes": ["The spins were started in the crystal's ferromagnetic order.", "Counted from the valence band's top, an energy tells as much of that top as of the atom's charge, and a spectrum that is counted from the Fermi level would lie higher.", "The sites of O are numbered as the structure lists them, and a value without a site is the mean over its atoms.", "The energies are the calculation's own, with no measured line to set their scale. In the supercell, the DFT code's search for a lower state of the electrons was off. Satellites, vibrations and surfaces are left out.", "The remaining notes are on the crystal's structure and ground state.", "The gap in r²SCAN+U may be too narrow, but a U on Mo or W can also open a gap in a crystal that is really a metal.", "r²SCAN+U can choose the wrong magnetic order, or give one to a crystal that really has none.", "A U can give moments to a compound with one d electron that really has none, as it does the metal SrVO₃, and VO₂, whose ions really pair.", "With a U, an order of the d orbitals can distort a crystal far more than it really does."], "caution": "The crystal's structure or ground state is in some doubt; see the notes after the results.", "values": {"binding_energy_from_the_valence_band_top_eV": 528.94, "binding_energy_from_the_valence_band_top_by_site_eV": {"O1": 529.47, "O2": 529.45, "O3": 528.84, "O4": 528.8, "O5": 528.9, "O6": 528.69, "O7": 528.72, "O8": 529.14}, "counted_from": "the valence band's top"}, "structure": {"cell": {"a": 11.149, "b": 7.716, "c": 7.625}, "sites": [["La", "2a", 0, 0.2414, 0], ["La", "2a", 0, 0.7419, 0.0624], ["La", "4b", 0.2216, 0.499, 0.73], ["La", "4b", 0.2244, 0.9982, 0.3407], ["Mo", "2a", 0, 0.2534, 0.5319], ["Mo", "2a", 0, 0.7527, 0.5366], ["O", "2a", 0, 0.0043, 0.4631], ["O", "2a", 0, 0.5037, 0.6081], ["O", "4b", 0.12, 0.7139, 0.344], ["O", "4b", 0.1214, 0.2148, 0.7324], ["O", "4b", 0.1259, 0.7906, 0.7065], ["O", "4b", 0.1311, 0.4956, 0.0109], ["O", "4b", 0.1316, 0.9974, 0.0641], ["O", "4b", 0.1336, 0.2922, 0.3842]], "relaxed_in": "r²SCAN+U (U = 2.7 eV on Mo)", "starting_structure": "a calculated one from the Materials Project"}, "ground_state": {"method": "r²SCAN+U", "program": "dft", "energy_above_hull_meV_per_atom": 6, "magnetic_order": "ferromagnetic", "kind_of_order_is_decided_in_this_method": false}, "notes_on_the_results": {"notes": ["The same calculation in plain r²SCAN gives a mean of 529.65 eV.", "The hole leaves the supercell charged. The DFT code adds 0.34 eV for its periodic images, with the electrons' permittivity of 5.1 to 6.0 that it gives in PBEsol+U.", "The remaining notes are on the crystal's structure and ground state.", "The crystal's relaxation began in space group Pnma with 44 atoms in the primitive cell, and didn't keep that symmetry.", "The crystal lies 6 meV per atom above another structure of this formula, one from the Materials Project in space group P2_12_12_1.", "The magnetic order is undecided, since the lowest states are too close to rank with confidence.", "The gap depends on the order: in r²SCAN+U and on the same k-points, another state, with opposed spins and no net moment, has a gap that is 0.10 eV wider."]}, "run_times": {"this_property": ["r²SCAN+U single point (44 atoms, 16 k-points, spin-polarised): 43 s on 16 vCPUs (AMD EPYC).", "PBEsol+U DFPT permittivity and Born charges with their ground state (44 atoms, 36 k-points, 144-point k-mesh for the field's response in a reduced basis, spin-polarised): 15 min on 32 vCPUs (AMD EPYC).", "pydefect, image-charge correction: 2 s on 4 vCPUs (AMD EPYC).", "r²SCAN+U ΔSCF core-level binding energy from a ground state and a core-hole run, 8 runs (88 atoms, 8 k-points, spin-polarised): 6.0 to 9.6 min each on 16 vCPUs (AMD EPYC), summing to 63 min.", "r²SCAN single point (44 atoms, 16 k-points, spin-polarised): 77 s on 16 vCPUs (AMD EPYC).", "r²SCAN ΔSCF core-level binding energy from a ground state and a core-hole run, 8 runs (88 atoms, 8 k-points, spin-polarised): 5.7 to 8.3 min each on 16 vCPUs (AMD EPYC), summing to 57 min.", "Together these used 41 vCPU-hours."]}}